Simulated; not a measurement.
{"formula": "TeF4", "space_group": "P2_12_12_1", "property": "electric field gradients and quadrupole couplings", "method": {"name": "r²SCAN+rVV10", "program": "dft", "known_error": "In our tests on 74 crystals, 83 quadrupole couplings of various elements lay typically 10% from the measured ones, and within 25% four times in five, though small ones can be far off."}, "notes": ["The gradients are for atoms at rest. Vzz is the tensor's principal value of largest size. A site's number counts its element's sites in the structure's order.", "Spin–orbit coupling is left out, which can move the gradients at and beside Te. In our tests it moved some heavy elements' by next to nothing, and Bi's in Bi₂Se₃ by over half.", "The remaining notes are on the crystal's structure and ground state.", "A crystal with this formula and space group has been made, but this one began from another, predicted structure, and needn't have the same arrangement of atoms.", "The gap of a halide in r²SCAN+rVV10 is typically 25 to 35% too narrow, by our tests.", "With spin–orbit coupling a gap in r²SCAN+rVV10 is usually too narrow, so it needn't be nearer the real one than the gap without."], "caution": "Some of these results are doubtful; see the notes after them.", "structure": {"cell": {"a": 6.781, "b": 6.982, "c": 12.816}, "sites": [["Te", "4a", 0.1573, 0.0191, 0.468], ["Te", "4a", 0.1686, 0.5226, 0.294], ["F", "4a", 0.0824, 0.1273, 0.3097], ["F", "4a", 0.0692, 0.5312, 0.8324], ["F", "4a", 0.1855, 0.7215, 0.4339], ["F", "4a", 0.1047, 0.9836, 0.8979], ["F", "4a", 0.2145, 0.2858, 0.4909], ["F", "4a", 0.241, 0.2495, 0.7374], ["F", "4a", 0.192, 0.0337, 0.0885], ["F", "4a", 0.2228, 0.4018, 0.1658]], "relaxed_in": "r²SCAN+rVV10", "starting_structure": "a guess, made by putting other elements into another crystal's structure, and relaxing or resizing it with learned potentials"}, "values": {"sites": {"Te1": {"Vzz_1e21_V_per_m2": -48.3, "asymmetry": 0.03}, "Te2": {"Vzz_1e21_V_per_m2": -46.5, "asymmetry": 0.05}, "F1": {"Vzz_1e21_V_per_m2": 9.2, "asymmetry": 0.87, "Vzz_axis": "at 22° to its shortest bond (to Te)"}, "F2": {"Vzz_1e21_V_per_m2": 15.8, "asymmetry": 0.04, "Vzz_axis": "towards a neighbouring Te"}, "F3": {"Vzz_1e21_V_per_m2": 12.2, "asymmetry": 0.44, "Vzz_axis": "at 16° to its shortest bond (to Te)"}, "F4": {"Vzz_1e21_V_per_m2": 19.3, "asymmetry": 0.01, "Vzz_axis": "towards a neighbouring Te"}, "F5": {"Vzz_1e21_V_per_m2": 13.9, "asymmetry": 0.13, "Vzz_axis": "towards a neighbouring Te"}, "F6": {"Vzz_1e21_V_per_m2": 18.0, "asymmetry": 0.13, "Vzz_axis": "towards a neighbouring Te"}, "F7": {"Vzz_1e21_V_per_m2": 15.8, "asymmetry": 0.04, "Vzz_axis": "towards a neighbouring Te"}, "F8": {"Vzz_1e21_V_per_m2": 15.5, "asymmetry": 0.04, "Vzz_axis": "towards a neighbouring Te"}}}, "ground_state": {"method": "r²SCAN+rVV10", "program": "dft", "energy_above_hull_meV_per_atom": 24, "magnetic_order": "none"}, "notes_on_the_results": {"notes": ["By Löwdin's projections, F2's p orbital along the axis of Vzz holds 1.70 electrons, and the two across it 1.94 each on average; F4's p orbital along the axis of Vzz holds 1.67 electrons, and the two across it 1.94 each on average; F6's p orbital along the axis of Vzz holds 1.67 electrons, and the two across it 1.94 each on average. These counts move charge from anions to cations, so they compare only between sites with like neighbours, and to about 0.03 electron. In our tests such counts followed large changes of a gradient, but not always those of about 10%.", "Where the asymmetry is near 1, Vzz's sign and axis say little.", "The remaining notes are on the crystal's structure and ground state.", "The crystal's relaxation moved far from the starting structure.", "The crystal lies 24 meV per atom above another structure of this formula, a measured one (COD 1533107) in space group P2_12_12_1 too but with its atoms arranged differently.", "The ground state's band edges weren't searched for again with spin–orbit coupling, so its gap with that may be too wide."]}, "run_times": {"this_property": ["r²SCAN+rVV10 single point with electric field gradients (40 atoms, 64 k-points): 54 s on 16 vCPUs (Intel Xeon).", "r²SCAN+rVV10 single point (40 atoms, 64 k-points): 40 s on 16 vCPUs (Intel Xeon).", "Together these used 25 vCPU-minutes."]}}